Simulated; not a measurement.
{"formula": "Cs2ScInI6", "space_group": "Fm-3m", "property": "electric field gradients and quadrupole couplings", "method": {"name": "r²SCAN+rVV10", "program": "dft", "known_error": "In our tests on 74 crystals, 83 quadrupole couplings of various elements lay typically 10% from the measured ones, and within 25% four times in five, though small ones can be far off."}, "notes": ["The gradients are for atoms at rest. Vzz is the tensor's principal value of largest size. A coupling is the size of eQVzz/h, for the isotope's tabulated quadrupole moment Q (Stone, IAEA, INDC(NDS)-0833, 2021).", "Spin–orbit coupling is left out, which can move the gradients at and beside In and I. In our tests it moved some heavy elements' by next to nothing, and Bi's in Bi₂Se₃ by over half.", "The remaining notes are on the crystal's structure and ground state.", "The gap of a halide in r²SCAN+rVV10 is typically 25 to 35% too narrow, by our tests."], "values": {"sites": {"Cs": {"Vzz_1e21_V_per_m2": 0.0}, "Sc": {"Vzz_1e21_V_per_m2": 0.0}, "In": {"Vzz_1e21_V_per_m2": 0.0}, "I": {"Vzz_1e21_V_per_m2": 23.5, "asymmetry": 0.0, "Vzz_axis": "along ⟨100⟩ (towards a neighbouring Sc)", "isotope": "127I", "quadrupole_coupling_size_MHz": 391, "highest_NQR_line_MHz": 117}}}, "structure": {"cell": {"a": 12.206}, "sites": [["Cs", "8c", 0.25, 0.25, 0.25], ["Sc", "4a", 0, 0, 0], ["In", "4b", 0.5, 0.5, 0.5], ["I", "24e", 0.2355, 0, 0]], "relaxed_in": "r²SCAN+rVV10", "starting_structure": "a calculated one from the Materials Project"}, "ground_state": {"method": "r²SCAN+rVV10", "program": "dft", "energy_above_hull_meV_per_atom": 46, "magnetic_order": "none"}, "notes_on_the_results": {"notes": ["Among the atoms of I, Vzz lies along 3 different directions.", "By Löwdin's projections, I's p orbital along the axis of Vzz holds 1.66 electrons, and the two across it 1.85 each on average. These counts move charge from anions to cations, so they compare only between sites with like neighbours, and to about 0.03 electron. In our tests an imbalance of under 0.2 electron followed the gradient poorly."]}, "run_times": {"this_property": ["r²SCAN+rVV10 single point with electric field gradients (10 atoms, 5×5×5 k-mesh): 41 s on 4 vCPUs (Intel Xeon).", "r²SCAN+rVV10 single point (10 atoms, 5×5×5 k-mesh): 31 s on 4 vCPUs (Intel Xeon).", "Together these used 4.8 vCPU-minutes."]}}